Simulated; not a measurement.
{"formula": "Pr3WO6(BO3)", "space_group": "P6_3", "property": "surface energy and band edges", "of": {"face": "(1 1 -2 1)", "terminations": ["2 O (out of O2B), with WO3 at 0.49 Å beneath it as cut", "B (out of O2B), with O at 0.26 Å beneath it as cut"]}, "method": {"name": "r²SCAN on a slab", "program": "our DFT code"}, "notes": ["The cut shares one plane's atoms unevenly between the two sides, and a face that ends in a whole plane can have very different values.", "The cut breaks 12.1 Pr–O (2.38 to 2.64 Å), 1.9 W–O (1.88 to 1.98 Å) and 0.9 B–O (1.37 Å) bonds per nm², for the two new faces together.", "The slab's two sides differ, so its energy and stress are their means, and any pair of numbers is in the order of the terminations.", "The slab is bare and stoichiometric. A learned potential (PET-OMat) chose its cut.", "The values leave out spin–orbit coupling.", "The remaining notes are on the crystal's structure and ground state.", "Pr is calculated as trivalent, with its 4f electrons held in the core, so their moment and levels are left out. Its PAW file is pslibrary's, regenerated with an added f projector that was set by agreement with VASP.", "Pr's filled 4f level can really lie above the anions' bands, and narrow the gap greatly.", "The gap in r²SCAN is usually too narrow, unless a real 4f level lies inside it.", "The ground state's values with spin–orbit coupling are our DFT code's without it, plus the changes that VASP finds in r²SCAN, since our DFT code can't add it with our PAW files that hold 4f electrons in the core."], "caution": "Some of these results are doubtful; see the notes after them.", "values": {"mean_surface_energy_J_per_m2": null, "ionisation_energy_eV": null, "electron_affinity_eV": null}, "structure": {"cell": {"a": 8.774, "c": 5.578}, "sites": [["Pr", "6c", 0.0842, 0.3592, 0], ["W", "2b", "1/3", "2/3", 0.459], ["B", "2a", 0, 0, 0.3431], ["O", "6c", 0.0449, 0.1741, 0.3508], ["O", "6c", 0.1402, 0.6213, 0.2352], ["O", "6c", 0.2013, 0.7285, 0.6604]], "relaxed_in": "r²SCAN", "starting_structure": "a calculated one from the Materials Project", "slab": {"atoms": 140, "thickness_A": 17.2, "surface_cell": {"a": 10.4, "b": 10.4, "gamma": 93.9}}}, "ground_state": {"method": "r²SCAN", "program": "our DFT code", "energy_above_hull_meV_per_atom": 0, "magnetic_order_without_4f_moments": "none"}, "notes_on_the_results": {"notes": ["As cut, the slab has an electric field inside, from a polar cut or from charge that passes between its sides, and it wasn't relaxed. Another termination of this face needn't have one. Such a field tilts a slab's levels, and makes its energy depend on its thickness. So its figures are unreliable, and none is given as a value."], "on_the_method": {"known_error": "None applies, since it gives no value."}}, "run_times": {"this_property": ["The learned potential PET-OMat, first guess at the structure, which DFT may not use (28 atoms): 8 s on 4 vCPUs (Intel Xeon).", "The learned potential PET-OMat, screening and relaxations of candidate slabs, 5 runs: from 2.2 min (at most 128 atoms, 1 face) to 7.5 min (at most 128 atoms, 11 faces) on 16 vCPUs, summing to 22 min.", "Our DFT code, r²SCAN relaxation in a fixed cell, 4 runs (6 k-points, cell with vacuum): from 40 s (56 atoms, 9 steps) to 3.2 min (140 atoms, 6 steps) on 16 vCPUs, summing to 5.8 min.", "Our DFT code, r²SCAN single point, 14 runs: from 24 s (84 atoms, 3 k-points, cell with vacuum) to 20 min (140 atoms, 42 k-points, cell with vacuum) on 16 vCPUs, summing to 72 min.", "Our DFT code, r²SCAN single point, 4 runs (28 atoms): from 40 s to 66 s (both of those: 48 k-points) on 4 vCPUs (Intel Xeon), summing to 3.2 min.", "Our DFT code, r²SCAN single point with band energies, 2 runs (cell with vacuum): 2.8 min (140 atoms, 8 k-points, bands at 18 k-points) and 3.6 min (84 atoms, 12 k-points, bands at 22 k-points) on 16 vCPUs.", "Our DFT code, r²SCAN single point with band energies (28 atoms, 36 k-points, bands at 1 k-point): 25 s on 4 vCPUs (Intel Xeon).", "Our DFT code, HSE06 single point with band energies (28 atoms, 36 k-points, bands at 3 k-points): 5.2 min on 16 vCPUs (Intel Xeon).", "Our DFT code, HSE06 single point, 2 runs (cell with vacuum): 8.2 min (56 atoms, 6 k-points) and 45 min (84 atoms, 3 k-points) on 16 vCPUs.", "Together these used 44 vCPU-hours.", "These runs were for 5 cuts of its faces together."]}}